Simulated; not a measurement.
{"formula": "ScPt", "space_group": "Pm-3m", "property": "relaxed structure and formation energy", "method": {"name": "r²SCAN", "program": "our DFT code", "known_error": "On alloys and other crystals with few anions or none in our tests, it missed measured formation enthalpies by 0.05 eV per atom and volumes by 1.5% on average. Its competing phases and elements may have used any of our builds. Put on one zero, their energies agreed within 0.13 meV per atom in nine of ten, but about one magnetic run in fifty ended in another state."}, "notes": ["The values with spin–orbit coupling rest on a further run, with no atom moved. All the others leave it out. In our tests on six compounds, our DFT code and VASP differed by 0.01 eV per atom on average in the coupling's effect on the formation energy.", "The hull is built from a list of measured and predicted phases of these elements, in the same method. Most of those were relaxed by a learned potential and then loosely by DFT, which in a few left the potential's cell as it was.", "In our tests the cohesive energies of 22 transition metals missed by 0.4 eV per atom on average, and a compound carries its elements' errors in proportion.", "The states at the Fermi level are averaged over about 0.1 eV.", "The formation energy is relative to hcp Sc (ferromagnetic in r²SCAN, unlike the real metal; the moments lower that metal by about 40 meV per Sc atom) and fcc Pt.", "A real form can lie above another if it is made at high pressure or temperature. DFT can also misrank two forms, as r²SCAN puts rutile above anatase, and hcp Co above bcc."], "structure": {"cell": {"a": 3.285}, "sites": [["Sc", "1a", 0, 0, 0], ["Pt", "1b", 0.5, 0.5, 0.5]], "relaxed_in": "r²SCAN", "before_relaxation": {"source": "a calculated one from the Alexandria database", "space_group": "Pmma", "cell": {"a": 4.787, "b": 3.058, "c": 4.882}, "sites": [["Sc", "2e", 0.25, 0, 0.2296], ["Pt", "2f", 0.25, 0.5, 0.7152]]}}, "values": {"formation_energy_eV_per_atom": -1.304, "energy_above_hull_meV_per_atom": 15, "cohesive_energy_eV_per_atom": 6.16, "band_gap_eV": 0.0, "states_at_fermi_level_per_eV_per_atom": 0.54, "unenhanced_sommerfeld_coefficient_mJ_per_K2_per_mol_of_atoms": 1.28, "density_g_per_cm3": 11.25, "volume_Å3_per_atom": 17.72, "magnetic_order": "none", "formation_energy_with_spin_orbit_eV_per_atom": -1.278, "band_gap_with_spin_orbit_eV": 0.0, "states_at_fermi_level_with_spin_orbit_per_eV_per_atom": 0.51, "dimensions_of_bonding": 3, "is_polar": false, "nearest_neighbours_Å": {"Sc–Pt": 2.84}, "neighbours": {"Sc": "8 Pt at 2.84 Å and 6 Sc at 3.28 Å", "Pt": "8 Sc at 2.84 Å and 6 Pt at 3.28 Å"}, "lowest_mixture_of_other_formulas": [{"formula": "Sc6Pt5", "space_group": "Immm", "share_of_atoms": 0.611, "formation_energy_eV_per_atom": -1.22, "structure_is_from": "Alexandria"}, {"formula": "Sc3Pt4", "space_group": "R-3", "share_of_atoms": 0.389, "formation_energy_eV_per_atom": -1.272, "structure_is_by_analogy": true}], "energy_above_that_mixture_meV_per_atom": -64}, "measured": ["Measured at an unlisted temperature: a = 3.268 Å (Physical Review, Section A 137, 119, 1965; COD 1523662). The relaxed volume is 1.6% larger.", "The measured enthalpy of formation is −1.086 ± 0.056 eV per atom, by direct synthesis calorimetry, taken here to be of the form with space group Pm-3m (Selhaoui and Kleppa, Journal of Alloys and Compounds, 1993).", "A measured enthalpy of formation is usually for about 298 K, and from the elements in their standard states. It includes zero-point motion and the heat that the compound and its elements take up from 0 K, which a calculated formation energy leaves out.", "Measured: Sommerfeld coefficient 1.32 mJ/(K²·mol of atoms) (CsCl type).", "Measured: band gap 0 eV (CsCl type, a metal, no gap).", "Measured: formation enthalpy -209.6 kJ/mol.", "Measured: volume 17.45 Å³/atom (diffraction)."], "notes_on_the_results": {"notes": ["DFT reaches this structure both by itself and after a learned potential has taken the relaxation's first steps. No distortion of lower symmetry was looked for, except any that an order of spins or orbitals brings, so the crystal may be unstable against one.", "The crystal's relaxation began in space group Pmma with 4 atoms in the primitive cell, and ended within 0.03 Å of the higher symmetry of space group Pm-3m.", "The crystal lies 15 meV per atom above another structure of this formula, one from OQMD in space group Cmcm. That structure has a formation energy of −1.320 eV per atom and 18.1 Å³ per atom, and is listed with 8 atoms in its primitive cell. On its own mesh of k-points, that structure's gap is zero in r²SCAN.", "The relaxed crystal is itself among the listed phases, one from the Materials Project, and the Materials Project or the COD lists a sample in its space group.", "No lower state came from starting with parallel spins."]}, "run_times": {"relaxation_and_ground_state": ["The learned potential PET-MAD, first guess at the structure, which DFT may not use (4 atoms): 11 s on 4 vCPUs (Intel Xeon).", "Our DFT code, r²SCAN single point, 15 runs: from 4 s (2 atoms, 256 k-points, spin-polarised) to 26 s (8 atoms, 216 k-points, spin-polarised, light settings) on 4 vCPUs (Intel Xeon), summing to 3.1 min.", "Our DFT code, r²SCAN relaxation, 7 runs: from 6 s (2 atoms, 2,916 k-points, 2 steps) to 26 s (4 atoms, 192 k-points, spin-polarised, 8 steps) on 4 vCPUs (Intel Xeon), summing to 1.9 min.", "Our DFT code, r²SCAN relaxation (4 atoms, 2,800 k-points, 5 steps): 10 s on 16 vCPUs (Intel Xeon).", "Our DFT code, r²SCAN single point with band energies (2 atoms, 1,372 k-points, bands at 204 k-points): 7 s on 4 vCPUs (Intel Xeon).", "Our DFT code, r²SCAN single point with density of states (2 atoms, 4,000 k-points): 10 s on 4 vCPUs (Intel Xeon).", "Our DFT code, r²SCAN+SOC single point with density of states (2 atoms, 4,000 k-points): 15 s on 4 vCPUs (Intel Xeon).", "Together these used 25 vCPU-minutes."]}}